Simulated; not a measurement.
{"formula": "Rb2CuVS4", "space_group": "Fddd", "property": "vacancy", "of": {"defect": "V vacancy", "charge": 0}, "method": {"name": "r²SCAN+rVV10 supercell, relaxed in a fixed cell", "program": "dft", "known_error": "In 25 pure metals the vacancy's energy was 0.3 eV from the measured one on average and up to 1.1 eV off, and five vacancies other than O's in compounds with a gap were 0.2 to 1.1 eV too low; no alloy or metallic compound was checked, and of magnetic compounds only two oxides, whose O vacancies were 0.3 and 0.9 eV too high."}, "notes": ["It is in a supercell of 64 atoms that repeats every 10.8 Å.", "In the compound the chemical potential of V is at most its element's, and wherever it is lower, the vacancy costs less by as much.", "Only the neutral defect was calculated, though in a crystal with a gap a charged one may cost less.", "The remaining notes are on the crystal's structure and ground state.", "r²SCAN+rVV10 puts Cu's and Ag's filled d levels too high, so such a compound's gap is typically 0.6 to 1.1 eV too narrow, and can close."], "values": {"formation_energy_with_its_atom_put_in_its_element_eV": 5.85, "the_same_with_no_atom_moved_eV": 8.49, "element_as": "bcc V (space group Im-3m)", "change_of_net_moment_muB": 1.0}, "structure": {"origin_choice": 2, "cell": {"a": 5.405, "b": 13.221, "c": 23.186}, "sites": [["Rb", "16g", 0.125, 0.125, 0.4462], ["Cu", "8a", 0.125, 0.125, 0.125], ["V", "8b", 0.125, 0.125, 0.625], ["S", "32h", 0.1073, 0.2801, 0.9286]], "relaxed_in": "r²SCAN+rVV10", "starting_structure": "a measured one from the Crystallography Open Database"}, "ground_state": {"method": "r²SCAN+rVV10", "program": "dft", "energy_above_hull_meV_per_atom": 0, "magnetic_order": "none"}, "notes_on_the_results": {"notes": ["Relaxing moves the nearest atoms: 4 S by 0.32 Å inwards. That counts only the distance from the site, and the whole move is up to 0.78 Å. The distances that shorten by 0.4 Å or more, to under 3.6 Å, are 2 S–S from 3.53 to 2.09 Å.", "The crystal's gap in r²SCAN+rVV10 is 1.45 eV, and the vacancy leaves 3.0 electrons in it, about 0.6 eV above the valence band (from 0.5 to 0.9 eV in this cell), and 1.0 empty states in it, about 0.9 eV above the valence band.", "A learned potential (PET-OMat) gave DFT its first guess. It also pushed the atoms around this vacancy to look for other minima, and the lowest that it reached in that way led DFT to a higher form. DFT also started from the undistorted crystal, and that gave the form that counts. Six further starting structures for DFT had a new bond or two between the vacancy's anions, or one anion moved into the empty site. Those gave no clearly lower form. Also relaxed: the same site from a starting structure with bonded anions, 0.07 eV higher (its largest move is S's 0.83 Å, its shortest new contact is S–S at 2.09 Å and its highest filled level lies about 0.9 eV above the valence band); the same site from a pushed guess, 0.35 eV higher (its largest move is S's 1.99 Å, its shortest new contact is S–S at 2.01 Å and its highest filled level lies about 1.4 eV above the valence band); the same site from a starting structure with bonded anions, 0.56 eV higher (its largest move is S's 1.53 Å, its shortest new contact is S–S at 2.05 Å and its highest filled level lies about 1.3 eV above the valence band); the same site from a starting structure with bonded anions, 2.45 eV higher."]}, "run_times": {"this_property": ["The learned potential PET-OMat, relaxations of a supercell with a vacancy (63 atoms, 1 defect position): 69 s on 16 vCPUs (AMD EPYC).", "r²SCAN+rVV10 relaxation in a fixed cell, 16 runs (6 k-points): from 22 s (63 atoms, 7 steps) to 5.0 min (63 atoms, spin-polarised, 7 steps) on 16 vCPUs (AMD EPYC), summing to 22 min.", "r²SCAN+rVV10 single point, 21 runs (63 atoms): from 22 s to 83 s (both of those: 6 k-points, spin-polarised) on 16 vCPUs (AMD EPYC), summing to 17 min.", "r²SCAN+rVV10 single point, 2 runs (16 atoms): 16 s (48 k-points) and 19 s (24 k-points) on 4 vCPUs (AMD EPYC).", "Together these used 11 vCPU-hours.", "Its runs, timed or not, include those on the perfect crystal, but not any shared ones behind its element's energy."]}}